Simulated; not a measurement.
{"formula": "BaSb2B4O12", "space_group": "C2/c", "property": "shifts of the vibrations at Γ with pressure", "method": {"name": "harmonic modes at Γ, from force constants by perturbation theory in r²SCAN, in cells with 2% less and more volume, with the shape and atoms relaxed", "program": "The DFT code, with our own scripts for the modes and their slopes", "known_error": "In our tests on 14 insulators without moments, half of 62 measured slopes, all under 10 cm⁻¹ per GPa, were met within 0.4, and nine in ten within 1.1."}, "notes": ["A Grüneisen parameter is −d ln ν/d ln V, and a slope is that times the frequency over the bulk modulus, both at zero pressure and 0 K.", "Under 50 cm⁻¹ neither a Grüneisen parameter nor a slope counts as a value, since a small error in the forces can change them much.", "In our tests, two codes' Grüneisen parameters differed by up to 0.15 for lines above 170 cm⁻¹, and mostly by up to 0.4 for those from 90 to 150, and none under 90 was compared. For a line near 90 cm⁻¹ that pressure softens fast, they were −5.9 and −4.4.", "Polar modes are taken at their transverse frequencies.", "The cell's angles change too, so the axes' changes needn't add up to the volume's.", "The values leave out spin–orbit coupling.", "The remaining notes are on the crystal's structure and ground state.", "The gap in r²SCAN is typically 20 to 30% too narrow, by our tests."], "structure": {"cell": {"a": 6.982, "b": 11.857, "c": 11.108, "beta": 102.64}, "sites": [["Ba", "4e", 0, 0.5339, 0.25], ["Sb", "4c", 0.25, 0.25, 0], ["Sb", "4e", 0, 0.1924, 0.25], ["B", "8f", 0.1175, 0.0273, 0.8915], ["B", "8f", 0.1482, 0.1719, 0.6203], ["O", "8f", 0.0279, 0.2617, 0.5872], ["O", "8f", 0.0768, 0.0621, 0.6232], ["O", "8f", 0.1531, 0.3186, 0.3423], ["O", "8f", 0.1627, 0.0768, 0.3543], ["O", "8f", 0.1939, 0.1824, 0.1486], ["O", "8f", 0.2255, 0.4049, 0.0624]], "relaxed_in": "r²SCAN", "starting_structure": "a measured one from the Crystallography Open Database"}, "values": {"highest_mode_slope_cm-1_per_GPa": 6.0, "highest_mode_gruneisen_parameter": 0.34, "least_gruneisen_parameter_of_modes_from_50_cm-1": -0.21, "modes": [{"frequency_cm-1": 43, "symmetry": "Bu", "allowed_in": "infrared", "gruneisen_parameter": null, "slope_cm-1_per_GPa": null, "kinetic_energy_and_motion": "Ba 73%, Sb 16%"}, {"frequency_cm-1": 59, "symmetry": "Bg", "allowed_in": "Raman", "gruneisen_parameter": 1.4, "slope_cm-1_per_GPa": 1.0, "kinetic_energy_and_motion": "Ba 95%"}, {"frequency_cm-1": 69, "symmetry": "Bg", "allowed_in": "Raman", "gruneisen_parameter": 1.4, "slope_cm-1_per_GPa": 1.2, "kinetic_energy_and_motion": "Ba 66%, O 19%"}, {"frequency_cm-1": 78, "symmetry": "Ag", "allowed_in": "Raman", "gruneisen_parameter": 1.9, "slope_cm-1_per_GPa": 1.9, "kinetic_energy_and_motion": "Ba 70%, O 18%"}, {"frequency_cm-1": 96, "symmetry": "Bu", "allowed_in": "infrared", "gruneisen_parameter": 0.2, "slope_cm-1_per_GPa": 0.2, "kinetic_energy_and_motion": "O 55%, Ba 22%"}, {"frequency_cm-1": 98, "symmetry": "Au", "allowed_in": "infrared", "gruneisen_parameter": 1.5, "slope_cm-1_per_GPa": 1.9, "kinetic_energy_and_motion": "Ba 44%, O 29%, Sb 23%"}, {"frequency_cm-1": 102, "symmetry": "Bu", "allowed_in": "infrared", "gruneisen_parameter": 0.4, "slope_cm-1_per_GPa": 0.6, "kinetic_energy_and_motion": "Ba 55%, O 22%, Sb 20%"}, {"frequency_cm-1": 106, "symmetry": "Bg", "allowed_in": "Raman", "gruneisen_parameter": 1.1, "slope_cm-1_per_GPa": 1.4, "kinetic_energy_and_motion": "O 40%, Sb 32%, Ba 23%"}, {"frequency_cm-1": 106, "symmetry": "Ag", "allowed_in": "Raman", "gruneisen_parameter": 0.5, "slope_cm-1_per_GPa": 0.7, "kinetic_energy_and_motion": "O 62%, Ba 24%"}, {"frequency_cm-1": 110, "symmetry": "Au", "allowed_in": "infrared", "gruneisen_parameter": 2.4, "slope_cm-1_per_GPa": 3.4, "kinetic_energy_and_motion": "O 34%, Ba 33%, Sb 27%"}, {"frequency_cm-1": 116, "symmetry": "Bg", "allowed_in": "Raman", "gruneisen_parameter": 0.2, "slope_cm-1_per_GPa": 0.3, "kinetic_energy_and_motion": "O 84%"}, {"frequency_cm-1": 141, "symmetry": "Bg", "allowed_in": "Raman", "gruneisen_parameter": 1.7, "slope_cm-1_per_GPa": 3.1, "kinetic_energy_and_motion": "O 54%, Sb 25%"}, {"frequency_cm-1": 150, "symmetry": "Bu", "allowed_in": "infrared", "gruneisen_parameter": 0.5, "slope_cm-1_per_GPa": 1.0, "kinetic_energy_and_motion": "O 55%, Sb 40%"}, {"frequency_cm-1": 151, "symmetry": "Ag", "allowed_in": "Raman", "gruneisen_parameter": 1.5, "slope_cm-1_per_GPa": 2.8, "kinetic_energy_and_motion": "O 60%, Sb 19%"}, {"frequency_cm-1": 153, "symmetry": "Au", "allowed_in": "infrared", "gruneisen_parameter": 0.7, "slope_cm-1_per_GPa": 1.3, "kinetic_energy_and_motion": "O 53%, Sb 35%"}, {"frequency_cm-1": 168, "symmetry": "Au", "allowed_in": "infrared", "gruneisen_parameter": 0.5, "slope_cm-1_per_GPa": 0.9, "kinetic_energy_and_motion": "O 79%"}, {"frequency_cm-1": 171, "symmetry": "Ag", "allowed_in": "Raman", "gruneisen_parameter": 1.51, "slope_cm-1_per_GPa": 3.2, "kinetic_energy_and_motion": "O 88%; bends B₂O₅ groups"}, {"frequency_cm-1": 177, "symmetry": "Bu", "allowed_in": "infrared", "gruneisen_parameter": 0.1, "slope_cm-1_per_GPa": 0.2, "kinetic_energy_and_motion": "O 54%, Sb 33%"}, {"frequency_cm-1": 184, "symmetry": "Bg", "allowed_in": "Raman", "gruneisen_parameter": 0.52, "slope_cm-1_per_GPa": 1.2, "kinetic_energy_and_motion": "O 85%; bends B₂O₅ groups"}, {"frequency_cm-1": 186, "symmetry": "Au", "allowed_in": "infrared", "gruneisen_parameter": 0.23, "slope_cm-1_per_GPa": 0.5, "kinetic_energy_and_motion": "O 70%, Sb 20%"}, {"frequency_cm-1": 197, "symmetry": "Ag", "allowed_in": "Raman", "gruneisen_parameter": 0.27, "slope_cm-1_per_GPa": 0.7, "kinetic_energy_and_motion": "O 81%"}, {"frequency_cm-1": 203, "symmetry": "Bu", "allowed_in": "infrared", "gruneisen_parameter": 0.23, "slope_cm-1_per_GPa": 0.6, "kinetic_energy_and_motion": "O 72%, Sb 16%"}, {"frequency_cm-1": 209, "symmetry": "Bg", "allowed_in": "Raman", "gruneisen_parameter": 0.56, "slope_cm-1_per_GPa": 1.5, "kinetic_energy_and_motion": "O 86%; bends B₂O₅ groups"}, {"frequency_cm-1": 211, "symmetry": "Au", "allowed_in": "infrared", "gruneisen_parameter": 0.15, "slope_cm-1_per_GPa": 0.4, "kinetic_energy_and_motion": "O 50%, Sb 43%"}, {"frequency_cm-1": 212, "symmetry": "Bu", "allowed_in": "infrared", "gruneisen_parameter": 0.6, "slope_cm-1_per_GPa": 1.6, "kinetic_energy_and_motion": "O 63%, Sb 35%"}, {"frequency_cm-1": 218, "symmetry": "Bu", "allowed_in": "infrared", "gruneisen_parameter": 0.24, "slope_cm-1_per_GPa": 0.7, "kinetic_energy_and_motion": "O 78%, Sb 17%; bends B₂O₅ groups"}, {"frequency_cm-1": 222, "symmetry": "Ag", "allowed_in": "Raman", "gruneisen_parameter": 0.33, "slope_cm-1_per_GPa": 0.9, "kinetic_energy_and_motion": "O 74%, Sb 19%"}, {"frequency_cm-1": 235, "symmetry": "Au", "allowed_in": "infrared", "gruneisen_parameter": 0.36, "slope_cm-1_per_GPa": 1.1, "kinetic_energy_and_motion": "O 62%, Sb 31%"}, {"frequency_cm-1": 235, "symmetry": "Bu", "allowed_in": "infrared", "gruneisen_parameter": 0.37, "slope_cm-1_per_GPa": 1.1, "kinetic_energy_and_motion": "O 66%, Sb 31%"}, {"frequency_cm-1": 239, "symmetry": "Bg", "allowed_in": "Raman", "gruneisen_parameter": 0.46, "slope_cm-1_per_GPa": 1.4, "kinetic_energy_and_motion": "O 73%, Sb 18%"}, {"frequency_cm-1": 250, "symmetry": "Ag", "allowed_in": "Raman", "gruneisen_parameter": 0.04, "slope_cm-1_per_GPa": 0.1, "kinetic_energy_and_motion": "O 88%"}, {"frequency_cm-1": 252, "symmetry": "Au", "allowed_in": "infrared", "gruneisen_parameter": 0.17, "slope_cm-1_per_GPa": 0.5, "kinetic_energy_and_motion": "O 66%, Sb 30%"}, {"frequency_cm-1": 254, "symmetry": "Bg", "allowed_in": "Raman", "gruneisen_parameter": 0.55, "slope_cm-1_per_GPa": 1.8, "kinetic_energy_and_motion": "O 85%"}, {"frequency_cm-1": 257, "symmetry": "Au", "allowed_in": "infrared", "gruneisen_parameter": 0.34, "slope_cm-1_per_GPa": 1.1, "kinetic_energy_and_motion": "O 76%, Sb 20%; bends B₂O₅ groups"}, {"frequency_cm-1": 264, "symmetry": "Bu", "allowed_in": "infrared", "gruneisen_parameter": -0.02, "slope_cm-1_per_GPa": -0.1, "kinetic_energy_and_motion": "O 58%, Sb 36%"}, {"frequency_cm-1": 274, "symmetry": "Bg", "allowed_in": "Raman", "gruneisen_parameter": 0.19, "slope_cm-1_per_GPa": 0.7, "kinetic_energy_and_motion": "O 58%, Sb 32%"}, {"frequency_cm-1": 278, "symmetry": "Ag", "allowed_in": "Raman", "gruneisen_parameter": 0.25, "slope_cm-1_per_GPa": 0.9, "kinetic_energy_and_motion": "O 82%"}, {"frequency_cm-1": 292, "symmetry": "Bu", "allowed_in": "infrared", "gruneisen_parameter": 0.51, "slope_cm-1_per_GPa": 1.9, "kinetic_energy_and_motion": "O 55%, Sb 37%"}, {"frequency_cm-1": 304, "symmetry": "Au", "allowed_in": "infrared", "gruneisen_parameter": 0.28, "slope_cm-1_per_GPa": 1.1, "kinetic_energy_and_motion": "O 64%, Sb 26%"}, {"frequency_cm-1": 309, "symmetry": "Bu", "allowed_in": "infrared", "gruneisen_parameter": 0.23, "slope_cm-1_per_GPa": 0.9, "kinetic_energy_and_motion": "O 85%"}, {"frequency_cm-1": 312, "symmetry": "Ag", "allowed_in": "Raman", "gruneisen_parameter": 0.98, "slope_cm-1_per_GPa": 3.9, "kinetic_energy_and_motion": "O 84%"}, {"frequency_cm-1": 319, "symmetry": "Au", "allowed_in": "infrared", "gruneisen_parameter": 0.19, "slope_cm-1_per_GPa": 0.8, "kinetic_energy_and_motion": "O 72%, Sb 23%"}, {"frequency_cm-1": 327, "symmetry": "Bg", "allowed_in": "Raman", "gruneisen_parameter": 0.46, "slope_cm-1_per_GPa": 1.9, "kinetic_energy_and_motion": "O 90%"}, {"frequency_cm-1": 336, "symmetry": "Ag", "allowed_in": "Raman", "gruneisen_parameter": 0.28, "slope_cm-1_per_GPa": 1.2, "kinetic_energy_and_motion": "O 93%"}, {"frequency_cm-1": 338, "symmetry": "Au", "allowed_in": "infrared", "gruneisen_parameter": 0.36, "slope_cm-1_per_GPa": 1.5, "kinetic_energy_and_motion": "O 89%"}, {"frequency_cm-1": 339, "symmetry": "Bg", "allowed_in": "Raman", "gruneisen_parameter": 0.24, "slope_cm-1_per_GPa": 1.0, "kinetic_energy_and_motion": "O 65%, Sb 26%"}, {"frequency_cm-1": 356, "symmetry": "Bu", "allowed_in": "infrared", "gruneisen_parameter": 0.26, "slope_cm-1_per_GPa": 1.1, "kinetic_energy_and_motion": "O 63%, Sb 32%"}, {"frequency_cm-1": 397, "symmetry": "Bg", "allowed_in": "Raman", "gruneisen_parameter": 0.97, "slope_cm-1_per_GPa": 4.8, "kinetic_energy_and_motion": "O 85%"}, {"frequency_cm-1": 416, "symmetry": "Ag", "allowed_in": "Raman", "gruneisen_parameter": 1.1, "slope_cm-1_per_GPa": 5.8, "kinetic_energy_and_motion": "O 90%"}, {"frequency_cm-1": 429, "symmetry": "Ag", "allowed_in": "Raman", "gruneisen_parameter": 1.09, "slope_cm-1_per_GPa": 5.9, "kinetic_energy_and_motion": "O 93%"}, {"frequency_cm-1": 430, "symmetry": "Bu", "allowed_in": "infrared", "gruneisen_parameter": 0.94, "slope_cm-1_per_GPa": 5.1, "kinetic_energy_and_motion": "O 78%"}, {"frequency_cm-1": 434, "symmetry": "Au", "allowed_in": "infrared", "gruneisen_parameter": 1.39, "slope_cm-1_per_GPa": 7.6, "kinetic_energy_and_motion": "O 81%, Sb 17%"}, {"frequency_cm-1": 437, "symmetry": "Bg", "allowed_in": "Raman", "gruneisen_parameter": 1.32, "slope_cm-1_per_GPa": 7.3, "kinetic_energy_and_motion": "O 91%"}, {"frequency_cm-1": 447, "symmetry": "Au", "allowed_in": "infrared", "gruneisen_parameter": 0.92, "slope_cm-1_per_GPa": 5.2, "kinetic_energy_and_motion": "O 82%"}, {"frequency_cm-1": 448, "symmetry": "Bu", "allowed_in": "infrared", "gruneisen_parameter": 1.44, "slope_cm-1_per_GPa": 8.1, "kinetic_energy_and_motion": "O 67%, Sb 32%"}, {"frequency_cm-1": 474, "symmetry": "Bg", "allowed_in": "Raman", "gruneisen_parameter": 0.52, "slope_cm-1_per_GPa": 3.1, "kinetic_energy_and_motion": "O 91%"}, {"frequency_cm-1": 484, "symmetry": "Ag", "allowed_in": "Raman", "gruneisen_parameter": 0.38, "slope_cm-1_per_GPa": 2.3, "kinetic_energy_and_motion": "O 97%"}, {"frequency_cm-1": 490, "symmetry": "Bu", "allowed_in": "infrared", "gruneisen_parameter": 0.46, "slope_cm-1_per_GPa": 2.8, "kinetic_energy_and_motion": "O 86%"}, {"frequency_cm-1": 501, "symmetry": "Au", "allowed_in": "infrared", "gruneisen_parameter": 0.29, "slope_cm-1_per_GPa": 1.9, "kinetic_energy_and_motion": "O 91%; bends B₂O₅ groups"}, {"frequency_cm-1": 508, "symmetry": "Bg", "allowed_in": "Raman", "gruneisen_parameter": 0.48, "slope_cm-1_per_GPa": 3.1, "kinetic_energy_and_motion": "O 81%, B 18%; bends B₂O₅ groups"}, {"frequency_cm-1": 516, "symmetry": "Ag", "allowed_in": "Raman", "gruneisen_parameter": 0.54, "slope_cm-1_per_GPa": 3.5, "kinetic_energy_and_motion": "O 80%, B 16%; bends B₂O₅ groups"}, {"frequency_cm-1": 528, "symmetry": "Bu", "allowed_in": "infrared", "gruneisen_parameter": 0.47, "slope_cm-1_per_GPa": 3.1, "kinetic_energy_and_motion": "O 76%, B 18%; bends B₂O₅ groups"}, {"frequency_cm-1": 552, "symmetry": "Au", "allowed_in": "infrared", "gruneisen_parameter": 0.53, "slope_cm-1_per_GPa": 3.7, "kinetic_energy_and_motion": "O 71%, B 17%; stretches Sb–O"}, {"frequency_cm-1": 588, "symmetry": "Bg", "allowed_in": "Raman", "gruneisen_parameter": 0.33, "slope_cm-1_per_GPa": 2.5, "kinetic_energy_and_motion": "O 84%; bends B₂O₅ groups"}, {"frequency_cm-1": 591, "symmetry": "Ag", "allowed_in": "Raman", "gruneisen_parameter": 0.48, "slope_cm-1_per_GPa": 3.6, "kinetic_energy_and_motion": "O 80%; bends B₂O₅ groups"}, {"frequency_cm-1": 593, "symmetry": "Bu", "allowed_in": "infrared", "gruneisen_parameter": 0.35, "slope_cm-1_per_GPa": 2.6, "kinetic_energy_and_motion": "O 82%; bends B₂O₅ groups"}, {"frequency_cm-1": 604, "symmetry": "Au", "allowed_in": "infrared", "gruneisen_parameter": 0.44, "slope_cm-1_per_GPa": 3.4, "kinetic_energy_and_motion": "O 78%, B 16%; bends B₂O₅ groups"}, {"frequency_cm-1": 636, "symmetry": "Bu", "allowed_in": "infrared", "gruneisen_parameter": -0.21, "slope_cm-1_per_GPa": -1.7, "kinetic_energy_and_motion": "B 75%, O 25%; bends B₂O₅ groups"}, {"frequency_cm-1": 644, "symmetry": "Bg", "allowed_in": "Raman", "gruneisen_parameter": -0.07, "slope_cm-1_per_GPa": -0.6, "kinetic_energy_and_motion": "B 61%, O 39%; bends B₂O₅ groups"}, {"frequency_cm-1": 647, "symmetry": "Au", "allowed_in": "infrared", "gruneisen_parameter": 0.01, "slope_cm-1_per_GPa": 0.1, "kinetic_energy_and_motion": "B 64%, O 35%; bends B₂O₅ groups"}, {"frequency_cm-1": 649, "symmetry": "Ag", "allowed_in": "Raman", "gruneisen_parameter": -0.1, "slope_cm-1_per_GPa": -0.8, "kinetic_energy_and_motion": "B 65%, O 34%; bends B₂O₅ groups"}, {"frequency_cm-1": 651, "symmetry": "Bu", "allowed_in": "infrared", "gruneisen_parameter": -0.07, "slope_cm-1_per_GPa": -0.6, "kinetic_energy_and_motion": "B 55%, O 43%; bends B₂O₅ groups"}, {"frequency_cm-1": 681, "symmetry": "Ag", "allowed_in": "Raman", "gruneisen_parameter": 0.18, "slope_cm-1_per_GPa": 1.6, "kinetic_energy_and_motion": "O 76%, B 23%; bends B₂O₅ groups"}, {"frequency_cm-1": 683, "symmetry": "Bg", "allowed_in": "Raman", "gruneisen_parameter": 0.13, "slope_cm-1_per_GPa": 1.1, "kinetic_energy_and_motion": "O 66%, B 34%; bends B₂O₅ groups"}, {"frequency_cm-1": 684, "symmetry": "Au", "allowed_in": "infrared", "gruneisen_parameter": 0.1, "slope_cm-1_per_GPa": 0.9, "kinetic_energy_and_motion": "O 62%, B 37%; bends B₂O₅ groups"}, {"frequency_cm-1": 685, "symmetry": "Bg", "allowed_in": "Raman", "gruneisen_parameter": 0.09, "slope_cm-1_per_GPa": 0.8, "kinetic_energy_and_motion": "O 52%, B 48%; bends B₂O₅ groups"}, {"frequency_cm-1": 690, "symmetry": "Bu", "allowed_in": "infrared", "gruneisen_parameter": 0.23, "slope_cm-1_per_GPa": 2.0, "kinetic_energy_and_motion": "O 70%, B 28%; bends B₂O₅ groups"}, {"frequency_cm-1": 697, "symmetry": "Au", "allowed_in": "infrared", "gruneisen_parameter": 0.16, "slope_cm-1_per_GPa": 1.4, "kinetic_energy_and_motion": "O 65%, B 34%; bends B₂O₅ groups"}, {"frequency_cm-1": 703, "symmetry": "Ag", "allowed_in": "Raman", "gruneisen_parameter": 0.06, "slope_cm-1_per_GPa": 0.5, "kinetic_energy_and_motion": "O 52%, B 48%; bends B₂O₅ groups"}, {"frequency_cm-1": 715, "symmetry": "Au", "allowed_in": "infrared", "gruneisen_parameter": 0.3, "slope_cm-1_per_GPa": 2.7, "kinetic_energy_and_motion": "O 69%, B 29%; bends B₂O₅ groups"}, {"frequency_cm-1": 716, "symmetry": "Bu", "allowed_in": "infrared", "gruneisen_parameter": 0.24, "slope_cm-1_per_GPa": 2.2, "kinetic_energy_and_motion": "O 80%, B 17%; bends B₂O₅ groups"}, {"frequency_cm-1": 727, "symmetry": "Ag", "allowed_in": "Raman", "gruneisen_parameter": 0.2, "slope_cm-1_per_GPa": 1.8, "kinetic_energy_and_motion": "O 67%, B 33%; bends B₂O₅ groups"}, {"frequency_cm-1": 728, "symmetry": "Bg", "allowed_in": "Raman", "gruneisen_parameter": 0.25, "slope_cm-1_per_GPa": 2.3, "kinetic_energy_and_motion": "O 73%, B 25%; bends B₂O₅ groups"}, {"frequency_cm-1": 772, "symmetry": "Ag", "allowed_in": "Raman", "gruneisen_parameter": 1.05, "slope_cm-1_per_GPa": 10.2, "kinetic_energy_and_motion": "O 93%; stretches Sb–O"}, {"frequency_cm-1": 779, "symmetry": "Bu", "allowed_in": "infrared", "gruneisen_parameter": 1.25, "slope_cm-1_per_GPa": 12.3, "kinetic_energy_and_motion": "O 93%; stretches Sb–O"}, {"frequency_cm-1": 794, "symmetry": "Bg", "allowed_in": "Raman", "gruneisen_parameter": 1.07, "slope_cm-1_per_GPa": 10.7, "kinetic_energy_and_motion": "O 91%; stretches Sb–O"}, {"frequency_cm-1": 796, "symmetry": "Au", "allowed_in": "infrared", "gruneisen_parameter": 1.04, "slope_cm-1_per_GPa": 10.4, "kinetic_energy_and_motion": "O 87%; stretches Sb–O"}, {"frequency_cm-1": 883, "symmetry": "Au", "allowed_in": "infrared", "gruneisen_parameter": 0.24, "slope_cm-1_per_GPa": 2.6, "kinetic_energy_and_motion": "O 85%; stretches B–O symmetrically"}, {"frequency_cm-1": 884, "symmetry": "Ag", "allowed_in": "Raman", "gruneisen_parameter": 0.24, "slope_cm-1_per_GPa": 2.6, "kinetic_energy_and_motion": "O 85%; stretches B–O symmetrically"}, {"frequency_cm-1": 885, "symmetry": "Bu", "allowed_in": "infrared", "gruneisen_parameter": 0.26, "slope_cm-1_per_GPa": 2.9, "kinetic_energy_and_motion": "O 87%; stretches B–O symmetrically"}, {"frequency_cm-1": 888, "symmetry": "Bg", "allowed_in": "Raman", "gruneisen_parameter": 0.27, "slope_cm-1_per_GPa": 3.1, "kinetic_energy_and_motion": "O 86%; stretches B–O symmetrically"}, {"frequency_cm-1": 1029, "symmetry": "Bg", "allowed_in": "Raman", "gruneisen_parameter": 0.25, "slope_cm-1_per_GPa": 3.2, "kinetic_energy_and_motion": "O 95%; stretches B–O symmetrically"}, {"frequency_cm-1": 1036, "symmetry": "Ag", "allowed_in": "Raman", "gruneisen_parameter": 0.26, "slope_cm-1_per_GPa": 3.4, "kinetic_energy_and_motion": "O 96%; stretches B–O symmetrically"}, {"frequency_cm-1": 1040, "symmetry": "Bu", "allowed_in": "infrared", "gruneisen_parameter": 0.27, "slope_cm-1_per_GPa": 3.6, "kinetic_energy_and_motion": "O 96%; stretches B–O"}, {"frequency_cm-1": 1046, "symmetry": "Au", "allowed_in": "infrared", "gruneisen_parameter": 0.28, "slope_cm-1_per_GPa": 3.6, "kinetic_energy_and_motion": "O 97%; stretches B–O"}, {"frequency_cm-1": 1215, "symmetry": "Bu", "allowed_in": "infrared", "gruneisen_parameter": 0.31, "slope_cm-1_per_GPa": 4.7, "kinetic_energy_and_motion": "B 61%, O 39%; stretches B–O"}, {"frequency_cm-1": 1219, "symmetry": "Bg", "allowed_in": "Raman", "gruneisen_parameter": 0.31, "slope_cm-1_per_GPa": 4.7, "kinetic_energy_and_motion": "B 59%, O 41%; stretches B–O antisymmetrically"}, {"frequency_cm-1": 1229, "symmetry": "Ag", "allowed_in": "Raman", "gruneisen_parameter": 0.28, "slope_cm-1_per_GPa": 4.3, "kinetic_energy_and_motion": "B 59%, O 41%; stretches B–O antisymmetrically"}, {"frequency_cm-1": 1235, "symmetry": "Au", "allowed_in": "infrared", "gruneisen_parameter": 0.3, "slope_cm-1_per_GPa": 4.6, "kinetic_energy_and_motion": "B 59%, O 41%; stretches B–O"}, {"frequency_cm-1": 1290, "symmetry": "Bg", "allowed_in": "Raman", "gruneisen_parameter": 0.39, "slope_cm-1_per_GPa": 6.3, "kinetic_energy_and_motion": "B 74%, O 26%; stretches B–O antisymmetrically"}, {"frequency_cm-1": 1302, "symmetry": "Bu", "allowed_in": "infrared", "gruneisen_parameter": 0.25, "slope_cm-1_per_GPa": 4.1, "kinetic_energy_and_motion": "B 72%, O 28%; stretches B–O"}, {"frequency_cm-1": 1317, "symmetry": "Ag", "allowed_in": "Raman", "gruneisen_parameter": 0.4, "slope_cm-1_per_GPa": 6.6, "kinetic_energy_and_motion": "B 74%, O 26%; stretches B–O antisymmetrically"}, {"frequency_cm-1": 1319, "symmetry": "Au", "allowed_in": "infrared", "gruneisen_parameter": 0.16, "slope_cm-1_per_GPa": 2.6, "kinetic_energy_and_motion": "B 73%, O 27%; stretches B–O"}, {"frequency_cm-1": 1327, "symmetry": "Bu", "allowed_in": "infrared", "gruneisen_parameter": 0.33, "slope_cm-1_per_GPa": 5.5, "kinetic_energy_and_motion": "B 74%, O 26%; stretches B–O"}, {"frequency_cm-1": 1339, "symmetry": "Bg", "allowed_in": "Raman", "gruneisen_parameter": 0.28, "slope_cm-1_per_GPa": 4.7, "kinetic_energy_and_motion": "B 73%, O 27%; stretches B–O symmetrically"}, {"frequency_cm-1": 1347, "symmetry": "Au", "allowed_in": "infrared", "gruneisen_parameter": 0.4, "slope_cm-1_per_GPa": 6.8, "kinetic_energy_and_motion": "B 73%, O 27%; stretches B–O"}, {"frequency_cm-1": 1355, "symmetry": "Bu", "allowed_in": "infrared", "gruneisen_parameter": 0.36, "slope_cm-1_per_GPa": 6.1, "kinetic_energy_and_motion": "B 75%, O 25%; stretches B–O antisymmetrically"}, {"frequency_cm-1": 1358, "symmetry": "Ag", "allowed_in": "Raman", "gruneisen_parameter": 0.26, "slope_cm-1_per_GPa": 4.5, "kinetic_energy_and_motion": "B 71%, O 29%; stretches B–O symmetrically"}, {"frequency_cm-1": 1383, "symmetry": "Bg", "allowed_in": "Raman", "gruneisen_parameter": 0.3, "slope_cm-1_per_GPa": 5.3, "kinetic_energy_and_motion": "B 72%, O 28%; stretches B–O antisymmetrically"}, {"frequency_cm-1": 1388, "symmetry": "Ag", "allowed_in": "Raman", "gruneisen_parameter": 0.37, "slope_cm-1_per_GPa": 6.5, "kinetic_energy_and_motion": "B 71%, O 29%; stretches B–O antisymmetrically"}, {"frequency_cm-1": 1404, "symmetry": "Au", "allowed_in": "infrared", "gruneisen_parameter": 0.34, "slope_cm-1_per_GPa": 6.0, "kinetic_energy_and_motion": "B 72%, O 27%; stretches B–O antisymmetrically"}], "bulk_modulus_GPa": 79, "percent_change_of_axes_for_1_percent_of_volume": {"a": 0.08, "b": 0.18, "c": 0.65}}, "ground_state": {"method": "r²SCAN", "program": "dft", "energy_above_hull_meV_per_atom": 0, "magnetic_order": "none"}, "notes_on_the_results": {"notes": ["A separate calculation of its harmonic spectrum, by frozen waves, found no imaginary mode at its own wavevectors."]}, "run_times": {"this_property": ["r²SCAN relaxation in a fixed cell, 7 runs (38 atoms, 96 k-points): from 20 s (2 steps) to 58 s (6 steps) on 16 vCPUs (AMD EPYC), summing to 4.9 min.", "r²SCAN DFPT Γ-point phonons with their ground state, 3 runs (38 atoms, 24 k-points): 43 s to 2.0 min each on 16 vCPUs, summing to 3.7 min.", "Together these used 2.3 vCPU-hours."]}}